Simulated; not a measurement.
{"formula": "SrZrTaIr2", "space_group": "I-4m2", "property": "relaxed structure and formation energy", "method": {"name": "r²SCAN", "program": "dft", "known_error": "On alloys and other crystals with few anions or none in our tests, it missed measured formation enthalpies by 0.05 eV per atom and volumes by 1.5% on average. Its competing phases and elements may have used any of our builds. Put on one zero, their energies agreed within 0.13 meV per atom in nine of ten, but about one magnetic run in fifty ended in another state."}, "notes": ["A learned potential took the relaxation's first steps, and DFT finished it. No distortion of lower symmetry was looked for, except any that an order of spins or orbitals brings, so the crystal may be unstable against one.", "The values with spin–orbit coupling rest on a further run, with no atom moved. All the others leave it out.", "The hull is built from a list of measured and predicted phases of these elements, in the same method. Most of those were relaxed by a learned potential and then loosely by DFT, which in a few left the potential's cell as it was.", "In our tests the cohesive energies of 22 transition metals missed by 0.4 eV per atom on average, and a compound carries its elements' errors in proportion.", "The states at the Fermi level are averaged over about 0.1 eV.", "Our list of phases has no other structure of this formula, so none was compared."], "values": {"formation_energy_eV_per_atom": -0.639, "energy_above_hull_meV_per_atom": 30, "cohesive_energy_eV_per_atom": 6.58, "band_gap_eV": 0.0, "states_at_fermi_level_per_eV_per_atom": 0.57, "unenhanced_sommerfeld_coefficient_mJ_per_K2_per_mol_of_atoms": 1.35, "density_g_per_cm3": 11.2, "volume_Å3_per_atom": 22.07, "magnetic_order": "none", "formation_energy_with_spin_orbit_eV_per_atom": -0.642, "band_gap_with_spin_orbit_eV": 0.0, "states_at_fermi_level_with_spin_orbit_per_eV_per_atom": 0.55, "dimensions_of_bonding": 3, "is_polar": false, "nearest_neighbours_Å": {"Ta–Ir": 2.64, "Zr–Ir": 2.64, "Sr–Ir": 3.47}, "neighbours": {"Sr": "8 Ir at 3.47 Å, 4 Zr at 3.52 Å and 4 Ta at 3.52 Å", "Zr": "4 Ir at 2.64 Å, 4 Ta at 3.20 Å and 4 Sr at 3.52 Å [distorted cuboctahedron]", "Ta": "4 Ir at 2.64 Å, 4 Zr at 3.20 Å and 4 Sr at 3.52 Å [distorted cuboctahedron]", "Ir": "2 Zr at 2.64 Å, 2 Ta at 2.64 Å, 1 Ir at 2.65 Å and 4 Sr at 3.47 Å"}, "lowest_mixture_of_other_formulas": [{"formula": "Zr2TaIr3", "space_group": "Immm", "share_of_atoms": 0.6, "formation_energy_eV_per_atom": -0.884, "structure_is_by_analogy": true}, {"formula": "Sr6Ir", "space_group": "Pnma", "share_of_atoms": 0.233, "formation_energy_eV_per_atom": -0.158, "structure_is_from": "Alexandria"}, {"formula": "TaIr", "space_group": "Cmcm", "share_of_atoms": 0.1, "formation_energy_eV_per_atom": -0.652, "structure_is_by_analogy": true}, {"formula": "Ta3Ir", "space_group": "Pm-3n", "share_of_atoms": 0.067, "formation_energy_eV_per_atom": -0.542, "structure_is_by_analogy": true}], "energy_above_that_mixture_meV_per_atom": 30}, "structure": {"cell": {"a": 4.529, "c": 10.759}, "sites": [["Sr", "2a", 0, 0, 0], ["Zr", "2c", 0, 0.5, 0.25], ["Ta", "2d", 0, 0.5, 0.75], ["Ir", "4e", 0, 0, 0.3768]], "relaxed_in": "r²SCAN", "before_relaxation": {"source": "a calculated one from the Alexandria database", "space_group": "I-4m2", "cell": {"a": 4.548, "c": 10.839}, "sites": [["Sr", "2a", 0, 0, 0], ["Zr", "2c", 0, 0.5, 0.25], ["Ta", "2d", 0, 0.5, 0.75], ["Ir", "4e", 0, 0, 0.3766]]}}, "notes_on_the_results": {"notes": ["The formation energy is relative to fcc Sr (ferromagnetic in r²SCAN, unlike the real metal; the moments lower that metal by about 8 meV per Sr atom), ω-Zr (lower in r²SCAN than its usual form), bcc Ta and fcc Ir.", "The TaIr in the mixture lies 11 meV per atom below a measured form, which is in space group Pmma (COD 1523600).", "No lower state came from starting with parallel or opposed spins."]}, "run_times": {"relaxation_and_ground_state": ["The learned potential PET-MAD, first guess at the structure, which DFT may not use (5 atoms): 17 s on 4 vCPUs (AMD EPYC).", "r²SCAN single point, 8 runs: from 8 s (5 atoms, 75 k-points, spin-polarised) to 54 s (10 atoms, 144 k-points, spin-polarised, light settings) on 4 vCPUs (Intel Xeon), summing to 2.9 min.", "r²SCAN single point (10 atoms, 144 k-points, spin-polarised, light settings): 8 s on 16 vCPUs (AMD EPYC).", "r²SCAN relaxation (5 atoms, 400 k-points, 6 steps): 33 s on 4 vCPUs (Intel Xeon).", "r²SCAN relaxation (5 atoms, 864 k-points, 4 steps): 5 s on 16 vCPUs (AMD EPYC).", "r²SCAN single point with band energies (5 atoms, 400 k-points, bands at 184 k-points): 35 s on 4 vCPUs (Intel Xeon).", "r²SCAN single point with density of states (5 atoms, 243 k-points, 1,944-point k-mesh for the density of states): 26 s on 4 vCPUs (Intel Xeon).", "r²SCAN+SOC single point with density of states (5 atoms, 243 k-points, 1,944-point k-mesh for the density of states): 12 s on 16 vCPUs (AMD EPYC).", "Together these used 26 vCPU-minutes."]}}